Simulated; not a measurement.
{"formula": "BaNd2BeO5", "space_group": "P2_1/c", "property": "effective masses", "method": {"name": "r²SCAN without spin–orbit coupling or phonons, as the bare bands' conductivity masses, averaged over each edge's carriers at 300 K", "program": "Our DFT code and BoltzTraP2 26.3.1", "known_error": "We have no test with 4f electrons in the core, and in our tests against HSE06 with spin–orbit coupling, r²SCAN's mean masses were 8% off for the electrons of 12 semiconductors and 13% off for the holes of nine, which were mostly too light."}, "notes": ["A carrier's mass is the harmonic mean over directions.", "The distance to the next band is the least at one k-point, among the states within 0.1 eV of the edge.", "Real 4f levels, which are left out, can lie within the gap, and then take the place of a band edge.", "The remaining notes are on the crystal's structure and ground state.", "Nd is calculated as trivalent, with its 4f electrons held in the core, so their moment and levels are left out. Its PAW file is pslibrary's, regenerated with an added f projector that was set by agreement with VASP.", "The gap in r²SCAN is usually too narrow, but the 4f levels that are left out, above all Pr's and Tb's, can really lie inside a wide gap, and make the real one narrower still."], "structure": {"cell": {"a": 7.436, "b": 6.694, "c": 9.748, "beta": 90.74}, "sites": [["Ba", "4e", 0.0208, 0.0823, 0.3269], ["Nd", "4e", 0.2559, 0.5937, 0.4773], ["Nd", "4e", 0.478, 0.0834, 0.3243], ["Be", "4e", 0.2605, 0.1921, 0.5968], ["O", "4e", 0.0695, 0.1924, 0.062], ["O", "4e", 0.2784, 0.5196, 0.0101], ["O", "4e", 0.279, 0.1303, 0.7687], ["O", "4e", 0.2839, 0.6665, 0.7178], ["O", "4e", 0.4404, 0.1809, 0.0652]], "relaxed_in": "r²SCAN", "starting_structure": "a measured one from the Crystallography Open Database"}, "values": {"electron_mass_mₑ": 1.3, "electron_masses_by_direction_mₑ": {"at 5° from [101]": 1.1, "along b": 1.2, "at 10° from [10−1]": 1.6}, "electron_density_of_states_mass_mₑ": 1.3, "effective_density_of_conduction_states_at_300_K_per_cm3": 3.6e+19, "conduction_bottom_at": "Γ", "distance_to_the_next_conduction_band_eV": 0.21, "hole_mass_mₑ": 2.4, "hole_masses_by_direction_mₑ": {"along b": 1.5, "along c": 3.3, "along a": 3.8}, "hole_density_of_states_mass_mₑ": 2.5, "effective_density_of_valence_states_at_300_K_per_cm3": 9.7e+19, "valence_top_at": "Γ", "distance_to_the_next_valence_band_eV": 0.02}, "ground_state": {"method": "r²SCAN", "program": "our DFT code", "energy_above_hull_meV_per_atom": 0, "magnetic_order_without_4f_moments": "none"}, "run_times": {"this_property": ["Our DFT code, r²SCAN single point with band energies, 6 runs (36 atoms, 24 k-points): from 17 s (bands at 28 k-points) to 57 s (bands at 320 k-points) on 16 vCPUs (AMD EPYC), summing to 3.6 min.", "Our DFT code, r²SCAN single point with band energies (36 atoms, 24 k-points, bands at 1 k-point): 18 s on 4 vCPUs (AMD EPYC).", "BoltzTraP2, band interpolation and Boltzmann transport (36 atoms, 11 bands, 546 irreducible k-points): 24 s on 4 vCPUs (AMD EPYC).", "Together these used 60 vCPU-minutes."]}}